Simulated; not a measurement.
{"formula": "FeCo3Al4", "space_group": "P4/mmm", "property": "magnetic ordering temperature, exchange couplings and magnons", "method": {"name": "r²SCAN linear response, with a classical Monte Carlo", "program": "The DFT code and UppASD 6.0.2"}, "notes": ["The spins are turned slightly, with all the electrons free to relax, and the energy is mapped on E = −Σ J e·e over pairs of unit vectors, so a positive J favours parallel spins.", "The model leaves out anisotropy, which can hold a collinear order against a small gain.", "The Curie–Weiss temperature is much rougher than an ordering temperature, and can have the wrong sign where couplings compete.", "A coupling's neighbours are the number of such pairs that an atom of its first site has, on average.", "An element's sites are numbered as they come in the structure.", "The remaining notes are on the crystal's structure and ground state.", "r²SCAN puts the magnetic metals Cr, Fe and Co too low in energy beside many of their compounds, so one that has been made can seem unstable, most of all where that element is among its competing phases.", "r²SCAN can give a metal moments that are too large, or that the real one lacks, and can choose the wrong order."], "caution": "Some of these results are doubtful; see the notes after them.", "values": {"neel_temperature_K": null, "mean_field_temperature_K": null, "curie_weiss_temperature_K": 5560, "model_keeps_the_order": false, "magnon_bandwidth_meV": null, "mean_spins_with_what_they_induce_μB": {"Fe": 2.21, "Co1": 0.41, "Co2": 0.47}, "chief_couplings": [{"pair": "Fe–Fe", "distance_Å": 2.8, "neighbours": 4, "spins": "opposed", "J_meV": 103.5}, {"pair": "Fe–Fe", "distance_Å": 3.95, "neighbours": 4, "spins": "parallel", "J_meV": 89.8}, {"pair": "Fe–Fe", "distance_Å": 5.59, "neighbours": 4, "spins": "parallel", "J_meV": 36.1}, {"pair": "Fe–Fe", "distance_Å": 6.25, "neighbours": 8, "spins": "opposed", "J_meV": 33.7}, {"pair": "Fe–Fe", "distance_Å": 8.39, "neighbours": 4, "spins": "opposed", "J_meV": 13.7}, {"pair": "Co1–Co1", "distance_Å": 2.8, "neighbours": 4, "spins": "opposed", "J_meV": -4.6}, {"pair": "Co2–Co2", "distance_Å": 2.8, "neighbours": 4, "spins": "opposed", "J_meV": -3.2}, {"pair": "Co1–Co2", "distance_Å": 2.89, "neighbours": 2, "spins": "parallel", "J_meV": -1.2}, {"pair": "Co1–Co2", "distance_Å": 4.02, "neighbours": 8, "spins": "opposed", "J_meV": -7.3}, {"pair": "Fe–Co2", "distance_Å": 3.07, "neighbours": 2, "spins": "parallel", "J_meV": 16.1}]}, "structure": {"cell": {"a": 2.796, "c": 11.934}, "sites": [["Fe", "1a", 0, 0, 0], ["Co", "1b", 0, 0, 0.5], ["Co", "2g", 0, 0, 0.2575], ["Al", "2h", 0.5, 0.5, 0.1355], ["Al", "2h", 0.5, 0.5, 0.3783]], "relaxed_in": "r²SCAN", "starting_structure": "a calculated one from the Alexandria database"}, "ground_state": {"method": "r²SCAN", "program": "dft", "energy_above_hull_meV_per_atom": 9, "magnetic_order": "antiferromagnetic"}, "notes_on_the_results": {"notes": ["The state that began with all its spins parallel has moments of quite other sizes and reversed spins on Co2, and lies 17 meV per spin above this order in r²SCAN, which is far more than spins in those directions do in the model. So its spins don't follow the model, and none of these values can be relied on.", "In this calculation it is a metal.", "All of one atom's couplings add up to: Fe −3.33, Co1 +81.4, Co2 +86.2 meV. In such a sum each counts as positive where it favours this order. The model fades them out between 12 and 24 Å, and each sum is of the faded ones, though the chief couplings are given whole. Couplings that aren't listed change these sums markedly. In the model, parallel spins lie 185 meV per spin below this order, with the structure held.", "Cooled in UppASD, the model ends in another collinear order, 220 meV per spin below this order. That gain is 87.7% of the cooled state's energy. In that state the Fe–Fe pairs at 2.80 Å that are opposed in this order have a mean cosine of +1.00, and the Fe–Fe pairs at 6.25 Å that are opposed in this order have a mean cosine of +1.00.", "In a classical Monte Carlo (UppASD) the cooled state orders at 5060 K, against 6020 K in mean field. Since that state isn't the collinear order that was calculated, neither of its temperatures is given as a value. Couplings from small turns may not hold so far from the calculated order, so they suggest only that turning some spins would lower it. Pairs with the small moments of Co1 and Co2 carry 37% of the couplings. Such moments change their size as they turn, which the model leaves out, so the temperatures are rough.", "The response is on a k-mesh of 486 points, with a smearing of 0.1 eV.", "A metal's distant couplings converge slowly. In our test on 142 metals of up to 16 atoms, by the force theorem, a k-mesh 1.5 times as fine, with the couplings faded out by 36 Å, changed the mean-field temperature by a median 1%. It changed those stiffnesses and magnon speeds that we would give as values by a median 3%, and one in ten by over 14%, and it reversed the order's stability against small turns in 9 of the metals."]}, "run_times": {"this_property": ["r²SCAN single point (16 atoms, 100 k-points, spin-polarised, light settings): 12 s on 4 vCPUs (AMD EPYC).", "r²SCAN single point with exchange couplings (16 atoms, 486 k-points, spin-polarised): 20 min on 8 vCPUs (Intel Xeon).", "UppASD, classical Heisenberg Monte Carlo temperature scan with the model's ground state (8 spins and 9,864 couplings per cell, supercells of some thousands of spins): 19 min on 4 vCPUs (AMD EPYC).", "Together these used 3.9 vCPU-hours."]}}